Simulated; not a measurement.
{"formula": "LiAlTe2", "space_group": "I-42d", "property": "orbital make-up of the electronic states", "method": {"name": "r²SCAN+rVV10, with Löwdin's projections of the states", "program": "our DFT code", "known_error": "In our tests on 61 crystals, our DFT code and VASP agreed within 0.05 eV on a centre and 1 point on a share nine times in ten, but another choice of orbitals often changes a share by 10 to 60% of itself, and typically moves a centre by 0.1 eV, or by 0.3 for an early metal's d and 0.7 for a metal's p."}, "notes": ["Our DFT code projects the states on free atoms' orbitals, made orthogonal by Löwdin's method, and our own script averages over energy, so counts and shares are approximate.", "A shell's centre is the mean energy of the middle 80% of its filled states, over all its element's atoms, and its marks are the means around their 10% and 90% points. Its count includes its share of the bonds, so a formally empty shell has one too.", "Energies are from the valence-band top, and states are counted down to −17 eV. A shell may have gaps between its marks, so its centre is a mean and needn't be a level. Weight in a distant band can pull a mark far out, and the centre too.", "The shares of the highest filled and the lowest empty state are means over any states that are degenerate with them. Those within 0.3 eV can differ, since a flatter band nearby can outweigh that state.", "The rest of the states lies in shells that aren't named, such as most elements' outer s, or in no orbital, as between the atoms. Most metals' empty p shells aren't projected on, so their neighbours' counts and shares take in part of that weight.", "These states are calculated without spin–orbit coupling, which would split Te 5p.", "The remaining notes are on the crystal's structure and ground state.", "The gap in r²SCAN+rVV10 is typically 20 to 30% too narrow, by our tests.", "With spin–orbit coupling a gap in r²SCAN+rVV10 is usually too narrow, so it needn't be nearer the real one than the gap without."], "values": {"filled_shells": {"Al 3p": {"electrons_per_atom": 1.8, "centre_eV": null, "lower_mark_eV": null, "upper_mark_eV": -1.3}, "Te 5s": {"electrons_per_atom": 1.7, "centre_eV": -10.41, "lower_mark_eV": -11.0, "upper_mark_eV": -7.8}, "Te 5p": {"electrons_per_atom": 4.7, "centre_eV": -1.7, "lower_mark_eV": -4.0, "upper_mark_eV": -0.4}}, "shares_within_0.3_eV_of_the_valence_band_top_percent": {"Te 5p": 96, "Al 3p": 2, "the rest": 3}, "shares_within_0.3_eV_of_the_conduction_band_bottom_percent": {"Al 3p": 38, "Te 5p": 20, "Te 5s": 6, "the rest": 37}, "shares_of_the_highest_filled_state_percent": {"Te 5p": 97, "the rest": 2}, "shares_of_the_lowest_empty_state_percent": {"Al 3p": 54, "Te 5p": 10, "Te 5s": 9, "the rest": 27}}, "structure": {"cell": {"a": 6.35, "c": 11.766}, "sites": [["Li", "4a", 0, 0, 0], ["Al", "4b", 0, 0, 0.5], ["Te", "8d", 0.2669, 0.25, 0.125]], "relaxed_in": "r²SCAN+rVV10", "starting_structure": "a measured one from the Crystallography Open Database"}, "ground_state": {"method": "r²SCAN+rVV10", "program": "our DFT code", "energy_above_hull_meV_per_atom": 0, "magnetic_order": "none"}, "notes_on_the_results": {"notes": ["Part of Al 3p lies far down, among the s bands, which pull its lower mark down to −10.4 eV, and can pull its centre too, which comes out at −4.30 eV, so neither is given as a value."]}, "run_times": {"this_property": ["Our DFT code, r²SCAN+rVV10 single point with density of states (8 atoms, 5×5×5 k-mesh, 10×10×10 k-mesh for the density of states): 22 s on 16 vCPUs (AMD EPYC)."]}}